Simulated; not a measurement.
{"formula": "SrPb2S3", "space_group": "Immm", "property": "refractive index and optical absorption", "method": {"name": "r²SCAN with spin–orbit coupling, by independent particles, with the shift that would give HSE06's gap without the coupling, and without excitons, local fields or phonons", "program": "dft", "known_error": "In our tests it missed 15 measured gaps of compounds of Tl, Pb or Bi by 0.4 eV on average, mostly too low, and eight refractive indices were 4% too high."}, "notes": ["Each transition is smeared by 0.1 eV, which limits how well an onset is placed.", "The remaining notes are on the crystal's structure and ground state.", "Without spin–orbit coupling, the gap in r²SCAN+rVV10 of a compound of Pb, Bi or Po can be far wider than the real one, as it is in PbTe and Bi₂Te₃.", "With spin–orbit coupling a gap in r²SCAN+rVV10 is usually too narrow, so it needn't be nearer the real one than the gap without."], "structure": {"cell": {"a": 4.223, "b": 5.963, "c": 12.685}, "sites": [["Sr", "2a", 0, 0, 0], ["Pb", "4i", 0, 0, 0.3332], ["S", "2d", 0.5, 0, 0.5], ["S", "4j", 0.5, 0, 0.1661]], "relaxed_in": "r²SCAN+rVV10", "starting_structure": "a calculated one from the Alexandria database"}, "values": {"refractive_index_at_long_wavelengths": 3.16, "electronic_permittivity": 10.0, "refractive_index_at_589_nm": 3.66, "refractive_index_at_589_nm_by_polarisation": {"along a": 3.61, "along b": 3.94, "along c": 3.56}, "birefringence_at_long_wavelengths": 0.366, "birefringence_at_589_nm": 0.381, "abbe_number": null, "onset_of_direct_absorption_at_1_per_μm_eV": 1.41, "onset_above_band_gap_eV": 0.06, "onset_of_direct_absorption_at_10_per_μm_eV": 1.89, "direct_absorption_at_589_nm_per_μm": 16, "efficiency_of_an_ideal_solar_cell_0.5_μm_thick_by_direct_absorption_percent": 31.0}, "ground_state": {"method": "r²SCAN+rVV10", "program": "dft", "energy_above_hull_meV_per_atom": 9, "magnetic_order": "none"}, "notes_on_the_results": {"notes": ["Every transition is moved up by 0.24 eV, which without the coupling would make the least direct gap 2.08 eV, as in HSE06. The coupling narrows r²SCAN's least direct gap by 0.74 eV, to 1.10 eV, which the shift makes 1.35 eV. It narrows r²SCAN's band gap by 0.63 eV, and the same change turns the 1.97 eV in HSE06 into 1.34 eV.", "Some polarisation reaches 1 per μm at 1.36 eV, and at 1.50 eV all of them do, a spread of 0.14 eV. By axis, it is first reached at 1.47 eV along a, 1.36 eV along b and 1.50 eV along c.", "Up to 8 eV, the mean ε₂, smoothed by 0.1 eV, has a peak of 15 at 3.4 eV.", "Light of 589 nm lies above the direct gap, so the index there is the real part of a complex one, which we haven't tested and which can change fast with the wavelength. The mean index doesn't rise from 656 nm to 486, where it is 3.94 and 3.63, so it has no Abbe number.", "Sunlight (AM1.5G) offers 34.9 mA/cm² above the band gap of 1.34 eV, of which a film 500 nm thick on a mirror, with no reflection at its front, absorbs 32.2. With only the radiative loss of a perfect absorber with that gap, a film's efficiency would be 31.0%.", "Without the coupling, by the same functional and shift, absorption would reach 1 per μm at 2.14 eV, which is 0.17 eV above its band gap of 1.97 eV; the spread between polarisations would be 0.36 eV; at 589 nm the absorption would be 0.56 per μm and the index 3.55; a film's efficiency would be 18.2%."]}, "run_times": {"this_property": ["r²SCAN single point, 2 runs (6 atoms): 5 s (64 k-points) and 12 s (243 k-points) on 4 vCPUs (Intel Xeon).", "r²SCAN single point with band energies, 3 runs (6 atoms, 64 k-points): from 6 s (bands at 22 k-points) to 10 s (bands at 80 k-points) on 4 vCPUs (Intel Xeon), summing to 25 s.", "HSE06 single point with band energies (6 atoms, 72 k-points, bands at 4 k-points): 13 s on 16 vCPUs (AMD EPYC).", "r²SCAN+SOC single point with band energies (6 atoms, 64 k-points, with a search for the band edges over many further k-points): 9 s on 16 vCPUs (AMD EPYC).", "r²SCAN+SOC single point with independent-particle optics (6 atoms, 135 k-points, 8,640-point k-mesh for the optics, 126 bands): 5.8 min on 16 vCPUs (AMD EPYC).", "r²SCAN single point with independent-particle optics (6 atoms, 135 k-points, 8,640-point k-mesh for the optics, 63 bands): 38 s on 16 vCPUs (AMD EPYC).", "r²SCAN single point with independent-particle optics (6 atoms, 120 k-points, 60-point k-mesh for the optics, 63 bands, k·p interpolation between the k-points): 64 s on 4 vCPUs (Intel Xeon).", "Together these used 1.9 vCPU-hours."]}}